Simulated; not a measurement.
{"formula": "SmCu3Mn4O12", "space_group": "Im-3", "property": "relaxed structure and formation energy", "method": {"name": "r²SCAN+U (U = 3 eV on Cu and 1.7 eV on Mn)", "program": "our DFT code", "known_error": "On oxides, oxysalts and halides of mono- and divalent Cu in our tests, each left out of the fit of its elements' energies, it missed measured formation enthalpies by 0.02 eV per atom on average. Its competing phases and elements may have used one too. Put on one zero, their energies agreed within 0.13 meV per atom in nine of ten, but about one magnetic run in fifty ended in another state."}, "notes": ["A learned potential took the relaxation's first steps, and DFT finished it. No distortion of lower symmetry was looked for, except any that an order of spins or orbitals brings, so the crystal may be unstable against one.", "The hull is built from a list of measured and predicted phases of these elements, in the same method. Most of those were relaxed by a learned potential and then loosely by DFT, which in a few left the potential's cell as it was.", "The energies of the metals with a U, and of O₂, F₂ and Cl₂, each have a shift that is fitted to measured formation enthalpies.", "The states at the Fermi level are averaged over about 0.1 eV.", "The formation energy is relative to rhombohedral Sm, Cu's fitted energy, Mn's fitted energy and O₂'s fitted energy.", "Our list of phases has no other structure of this formula, so none was compared.", "Sm is calculated as trivalent, with its 4f electrons held in the core, so their moment and levels are left out. Its PAW file is pslibrary's, regenerated with an added f projector that was set by agreement with VASP.", "Holding 4f in the core leaves false steps in formation energy from one lanthanide to the next. In our tests against measurement, and relative to La₂O₃, the sesquioxides in plain r²SCAN are bound too weakly by 0.4 eV for each Pr, 0.25 for Nd and 0.1 for Sm, and too strongly by up to 0.1 for Tb to Er and 0.2 for Tm. Gd's and Lu's, with 4f in the valence, are 0.15 and 0.2 too weak on that scale. The steps are smaller in alloys. The energy above the hull mostly cancels these steps. A frozen 4f shell overstates the lanthanides' contraction.", "r²SCAN+U can choose the wrong magnetic order, or give one to a crystal that really has none."], "caution": "Some of these results are doubtful; see the notes after them.", "values": {"formation_energy_eV_per_atom": -1.86, "energy_above_hull_meV_per_atom": 0, "band_gap_eV": 0.0, "states_at_fermi_level_per_eV_per_atom": 0.14, "unenhanced_sommerfeld_coefficient_mJ_per_K2_per_mol_of_atoms": 0.34, "density_g_per_cm3": 6.48, "volume_Å3_per_atom": 9.65, "magnetic_order_without_4f_moments": "ferrimagnetic", "kind_of_order_is_decided_in_this_method": true, "net_moment_without_4f_moments_μB_per_formula_unit": 10.0, "dimensions_of_bonding": 3, "is_polar": false, "nearest_neighbours_Å": {"Mn–O": 1.92, "Cu–O": 1.96, "Sm–O": 2.54}, "neighbours": {"Sm": "12 O at 2.54 Å [SmO₁₂ icosahedron]", "Cu": "8 O (4 at 1.96 and 4 at 2.75 Å) [CuO₄ square, angles 84 to 96°; 4 more O at 3.19 Å]", "Mn": "6 O at 1.92 Å [MnO₆ octahedron]", "O": "2 Mn at 1.92 Å, 2 Cu at 1.96 and 2.75 Å and 1 Sm at 2.54 Å"}, "shortest_distances_of_other_pairs_Å": {"Sm–Mn": 3.15, "Cu–Mn": 3.15, "Sm–Cu": 3.64, "Cu–Cu": 3.64, "Mn–Mn": 3.64}, "lowest_mixture_of_other_formulas": [{"formula": "SmMn2O5", "space_group": "Pbam", "share_of_atoms": 0.4, "formation_energy_eV_per_atom": -2.655, "structure_is_from": "the Materials Project"}, {"formula": "CuO", "space_group": "C2/c", "share_of_atoms": 0.3, "formation_energy_eV_per_atom": -0.813, "structure_is_from": "the Materials Project"}, {"formula": "MnO2", "space_group": "P4_2/mnm", "share_of_atoms": 0.3, "formation_energy_eV_per_atom": -1.836, "structure_is_from": "the Materials Project"}], "energy_above_that_mixture_meV_per_atom": -4}, "structure": {"cell": {"a": 7.281}, "sites": [["Sm", "2a", 0, 0, 0], ["Cu", "6b", 0, 0.5, 0.5], ["Mn", "8c", 0.25, 0.25, 0.25], ["O", "24g", 0, 0.1796, 0.2989]], "relaxed_in": "r²SCAN+U (U = 3 eV on Cu and 1.7 eV on Mn)", "before_relaxation": {"source": "a calculated one from the Materials Project", "space_group": "Im-3", "cell": {"a": 7.438}, "sites": [["Sm", "2a", 0, 0, 0], ["Cu", "6b", 0, 0.5, 0.5], ["Mn", "8c", 0.25, 0.25, 0.25], ["O", "24g", 0, 0.1703, 0.3045]]}}, "notes_on_the_results": {"notes": ["Through its 12 O, Sm shares faces with 8 Mn, edges with 6 Cu, and corners with 12 Cu. Through its 8 O, Cu shares edges with 2 Sm, 4 Cu and 8 Mn, and corners with 4 Sm. Through its 6 O, Mn shares faces with 2 Sm, edges with 6 Cu, and corners with 6 Mn (Mn–O–Mn 142°).", "The relaxed crystal is itself among the listed phases, one from the Materials Project, and the Materials Project or the COD lists a sample in its space group.", "Occupations of the d shells' natural orbitals, out of 1 for each spin, with U = 3 eV on Cu and 1.7 eV on Mn: Cu, majority 1.00 × 3, 0.99 × 2 and minority 1.00, 0.99 × 2, 0.98, 0.37; Mn, majority 0.99 × 3, 0.57 × 2 and minority 0.27 × 2, 0.13, 0.11 × 2.", "The electrons with a U may settle in several states, and this is the lowest that a search found in this cell.", "Its Fermi level lies about 0.6 eV above a gap of about 0.3 eV, with 1 electron between them for every 20 atoms.", "The crystal comes out as a metal with its U, which suits insulators: a U favours moments, and an order of charges or orbitals that would open a gap can be missed."]}, "run_times": {"relaxation_and_ground_state": ["The learned potential PET-OMat, first guess at the structure, which DFT may not use (20 atoms): 8 s on 4 vCPUs (AMD EPYC).", "Our DFT code, r²SCAN+U single point, 15 runs (20 atoms): from 9 s (3×3×3 k-mesh, spin-polarised, light settings) to 30 s (4×4×4 k-mesh, spin-polarised) on 4 vCPUs (AMD EPYC), summing to 4.7 min.", "Our DFT code, r²SCAN+U single point, 14 runs (spin-polarised): from 12 s (20 atoms, 6×6×6 k-mesh, light settings) to 72 s (40 atoms, 108 k-points, light settings) on 16 vCPUs (AMD EPYC), summing to 7.2 min.", "Our DFT code, r²SCAN+U search for the lowest filling of the orbitals, 2 runs (20 atoms, 3×3×3 k-mesh, spin-polarised, light settings): 12 to 25 s each on 4 vCPUs (AMD EPYC).", "Our DFT code, r²SCAN+U relaxation, 2 runs (20 atoms, 6×6×6 k-mesh, spin-polarised, 5 steps): 12 to 18 s each on 16 vCPUs (AMD EPYC).", "Our DFT code, r²SCAN+U single point with band energies, 3 runs (20 atoms, 8×8×8 k-mesh, spin-polarised): from 13 s (bands at 19 k-points) to 23 s (bands at 90 k-points) on 16 vCPUs (AMD EPYC), summing to 56 s.", "Together these used 2.7 vCPU-hours."]}}